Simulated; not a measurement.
{"formula": "Sr2NH", "space_group": "Fd-3m", "property": "spin–orbit splittings at the band edges", "method": {"name": "r²SCAN with spin–orbit coupling", "program": "dft", "known_error": "In our tests on 11 semiconductors with no atom heavier than tellurium, r²SCAN's split-off energies were typically 5% under the measured ones (in Carrier and Wei, arXiv:cond-mat/0403409), while its gaps are usually too narrow, and its spin splittings have had only one test against measurement (Sakano et al., arXiv:1205.3005)."}, "notes": ["The bands, and so the gap, were made self-consistent with spin–orbit coupling, with no atom moved.", "The crystal has an inversion, which with time reversal keeps every level twofold, so no band's spins are split.", "The remaining notes are on the crystal's structure and ground state.", "The gap in r²SCAN is typically 20 to 30% too narrow, by our tests."], "structure": {"origin_choice": 2, "cell": {"a": 10.798}, "sites": [["Sr", "32e", 0.2391, 0.2391, 0.2391], ["N", "16c", 0, 0, 0], ["H", "16d", 0.5, 0.5, 0.5]], "relaxed_in": "r²SCAN", "starting_structure": "a calculated one from the Open Quantum Materials Database"}, "values": {"r²SCAN_gap_without_the_coupling_eV": 1.92, "r²SCAN_gap_with_the_coupling_eV": 1.92, "valence_top_at": "L", "conduction_bottom_at": "L", "valence_spin_splitting_meV": 0, "valence_spin_splitting_coefficient_α_eV_Å": 0, "conduction_spin_splitting_meV": 0, "conduction_spin_splitting_coefficient_α_eV_Å": 0}, "ground_state": {"method": "r²SCAN", "program": "dft", "energy_above_hull_meV_per_atom": 0, "magnetic_order": "none"}, "notes_on_the_results": {"notes": ["Without the coupling, neither edge is a threefold level that lies clear of the other bands, so no split-off energy is given."]}, "run_times": {"this_property": ["r²SCAN+SOC single point with band energies (16 atoms, 3×3×3 k-mesh, with a search for the band edges over many further k-points): 6 s on 16 vCPUs (Intel Xeon)."]}}